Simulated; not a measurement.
{"formula": "CaLaPd2In4", "space_group": "Amm2", "property": "plasma frequency and Fermi velocity", "method": {"name": "r²SCAN", "program": "The DFT code and BoltzTraP2 26.3.1", "known_error": "In our tests on 28 metals, its plasma frequencies missed the measured ones by 13% in the median and were mostly too high, most of all in the magnets Fe and FeSn, at 1.7 and 2.6 times the measured."}, "notes": ["BoltzTraP2 interpolated the bands from 1400 irreducible k-points. The sums over the Fermi surface are at 300 K, without spin–orbit coupling. The plasma frequency is Drude's, unscreened. All electrons are taken to have one mean free path λ, which isn't calculated. Correlations that make electrons heavier are left out."], "structure": {"cell": {"a": 7.729, "b": 4.574, "c": 10.551}, "sites": [["Ca", "2a", 0, 0, 0], ["La", "2b", 0.5, 0, 0.1387], ["Pd", "2a", 0, 0, 0.2808], ["Pd", "2b", 0.5, 0, 0.8583], ["In", "4c", 0.1939, 0, 0.7141], ["In", "4c", 0.2967, 0, 0.4266]], "relaxed_in": "r²SCAN", "starting_structure": "a calculated one from the Open Quantum Materials Database"}, "values": {"plasma_frequency_eV": 3.6, "rms_fermi_velocity_1e5_m_per_s": 5.12, "resistivity_times_mean_free_path_1e-16_ohm_m2": 20.8, "lowest_plasma_frequency_eV": 3.45, "highest_plasma_frequency_eV": 3.7, "resistivity_times_mean_free_path_along_best_axis_1e-16_ohm_m2": 20.0, "resistivity_times_mean_free_path_along_worst_axis_1e-16_ohm_m2": 21.6}, "ground_state": {"method": "r²SCAN", "program": "dft", "energy_above_hull_meV_per_atom": 0, "magnetic_order": "none"}, "notes_on_the_results": {"notes": ["The plasma frequency is 3.70 eV along b, 3.63 along c and 3.45 along a, with a root mean square of 3.60. On their own k-mesh, these sums have 0.44 states per eV and atom at the Fermi level.", "The resistivity times λ is 20.0 × 10⁻¹⁶ Ω m² along c, 20.7 along b and 21.6 along a, with a harmonic mean of 20.8."]}, "run_times": {"this_property": ["r²SCAN single point with band energies (8 atoms, 240 k-points, bands at 78 k-points): 42 s on 4 vCPUs (AMD EPYC).", "r²SCAN single point with band energies, 6 runs (8 atoms, 240 k-points): from 21 s (bands at 320 k-points) to 44 s (bands at 1,400 k-points) on 16 vCPUs (AMD EPYC), summing to 2.8 min.", "BoltzTraP2, band interpolation and Boltzmann transport, 4 runs (8 atoms): from 4 s (4 bands, 78 irreducible k-points) to 11 s (5 bands, 1,400 irreducible k-points) on 4 vCPUs (Intel Xeon), summing to 25 s.", "Together these used 48 vCPU-minutes."]}}